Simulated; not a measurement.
{"formula": "LiGaO2", "space_group": "Pna2_1", "property": "the electronic and static permittivities, Born charges and optical vibrations at Γ", "method": {"name": "the dielectric response, starting from the crystal as relaxed in r²SCANh", "program": "our DFT code", "run_in": "r²SCANh", "by_quantity": ["birefringence: r²SCANh, of the electrons alone, at long wavelengths; in size", "refractive index: r²SCANh, of the electrons alone, at long wavelengths"], "in_general": "Perturbation theory gives the electronic permittivity and, except in most magnets, the Born charges. Where it can't take the ground state's functional, another stands in. Harmonic vibrations give the ions' part. Against measurements, r²SCAN's electronic permittivity was typically 5% off (HSE06's 2%), at worst 31% high or 66% low, and the top frequency 3%. Across 120 crystals, r²SCAN's static permittivity was typically 4% off below 20, and 21% above. Our DFT code gives the electrons' response and force constants. A repeat uses VASP. Our own scripts take slopes where runs give only forces or Berry phases, impose symmetry and sum rules, find the modes, and apply Gonze and Lee's formulas.", "caveats": ["Our DFT code calculated the response to a field and the vibrations at Γ by perturbation theory in r²SCANh, for the relaxed crystal. The force constants come from a coarser k-mesh than usual, and are corrected by the change that r²SCAN shows between the two. The field's k-mesh was a little too coarse. So the response is corrected by two thirds of the change that r²SCAN shows from that mesh to a converged one, since HSE06's electronic permittivity changed by about that share in our tests."]}, "values": {"electronic_permittivity": 3.01, "static_permittivity": 6.5, "refractive_index": 1.734, "birefringence": 0.029, "lowest_optical_vibration_at_Γ_in_cm⁻¹": 129, "highest_vibration_at_Γ_without_the_longitudinal_shift_in_cm⁻¹": 731, "highest_vibration_at_Γ_with_the_longitudinal_shift_in_cm⁻¹": 793}, "structure": {"cell": {"a": 5.383, "b": 6.334, "c": 4.992}, "sites": [["Li", "4a", 0.0821, 0.1243, 0], ["Ga", "4a", 0.083, 0.6261, -0.0042], ["O", "4a", 0.0698, 0.613, 0.626], ["O", "4a", 0.0912, 0.1378, 0.6049]], "relaxed_in": "r²SCANh", "starting_structure": "a measured one from the Crystallography Open Database"}, "notes_on_the_results": {"notes": ["Our DFT code calculated the response to a field and the vibrations at Γ by perturbation theory in r²SCANh, for the relaxed crystal. The force constants come from a coarser k-mesh than usual, and are corrected by the change that r²SCAN shows between the two. The field's k-mesh was a little too coarse. So the response is corrected by two thirds of the change that r²SCAN shows from that mesh to a converged one, since HSE06's electronic permittivity changed by about that share in our tests. Uncorrected, its mean is 3.00.", "Electronic permittivity ε∞, with the ions held: 3.04 along a, 2.94 along b and 3.04 along c, with a mean of 3.01. Well below the gap and above the vibrations, the mean gives a refractive index of 1.734, and the birefringence is 0.029.", "Born charges in e, as means over directions: Li +1.02, Ga +2.68, O1 −1.85 (principal values −2.41, −1.68 and −1.45), O2 −1.85 (principal values −2.39, −1.69 and −1.47). For a shift and a field along c they are +1.03, +2.74, −2.22 and −1.55.", "Static permittivity, with the ions free and the cell held: 6.49 along a, 5.99 along b and 6.97 along c, with a mean of 6.48. Of the 3.48 that the ions add to the mean, 0.54 comes from the vibration at 529 cm⁻¹ (kinetic energy 76% O and 19% Ga), 0.42 from that at 427 cm⁻¹ (71% Li and 28% O) and 0.40 from that at 413 cm⁻¹ (84% Li and 13% O). The lowest vibration that adds 0.1 or more is at 305 cm⁻¹ (72% O and 20% Ga), and adds 0.14. The polar vibrations' mean frequency, weighted by what each adds and taken over inverse squares, is 438 cm⁻¹. That leaves out those under 305 cm⁻¹, which together add only 0.08.", "Optical vibrations at Γ, without the longitudinal shift, run from 129 to 731 cm⁻¹, and number 45. The lowest one's kinetic energy is 81% Ga and 18% O, and the highest one's 99% O. With the field that a long polar wave brings, the highest frequency in any direction is 793 cm⁻¹, and that vibration's kinetic energy is 78% O and 15% Ga."]}, "run_times": {"this_calculation": ["Our DFT code, r²SCANh DFPT Γ-point phonons with their ground state (16 atoms, 24 k-points): 19 min on 16 vCPUs (AMD EPYC).", "Our DFT code, r²SCAN DFPT Γ-point phonons with their ground state, 2 runs (16 atoms): 42 s (24 k-points) and 88 s (54 k-points) on 16 vCPUs (AMD EPYC).", "Our DFT code, r²SCANh single point (16 atoms, 3×3×3 k-mesh): 22 s on 16 vCPUs (AMD EPYC).", "Our DFT code, r²SCANh DFPT permittivity and Born charges with their ground state (16 atoms, 3×3×3 k-mesh): 4.2 min on 16 vCPUs (AMD EPYC).", "Our DFT code, r²SCAN DFPT permittivity and Born charges with their ground state (16 atoms, 3×3×3 k-mesh): 50 s on 4 vCPUs (AMD EPYC).", "Our DFT code, r²SCAN DFPT permittivity and Born charges with their ground state (16 atoms, 54 k-points, 96-point k-mesh for the field's response in a reduced basis): 1.7 min on 16 vCPUs (Intel Xeon).", "Together these used 7.4 vCPU-hours."]}}